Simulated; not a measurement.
{"formula": "NaZn2GaS4", "space_group": "I-42m", "property": "refractive index and optical absorption", "method": {"name": "r²SCAN by independent particles, moved to HSE06's gap, without excitons, local fields, phonons or spin–orbit coupling", "program": "dft", "known_error": "In our tests on 54 crystals with direct gaps over 1.2 eV, it missed the refractive index measured below the gap by 3% on average, while Abbe numbers were about a quarter too high, and absorption near the edge was often only half the measured."}, "notes": ["The onsets share the error of HSE06's gap. In our tests on 150 semiconductors to which it gave 1 to 4 eV, HSE06 missed the measured gap by 0.3 eV on average, and was up to about 1 eV too narrow in ionic ones.", "The remaining notes are on the crystal's structure and ground state.", "The gap in r²SCAN is typically 20 to 30% too narrow, by our tests."], "values": {"refractive_index_at_long_wavelengths": 2.19, "electronic_permittivity": 4.8, "refractive_index_at_589_nm": 2.28, "refractive_index_at_589_nm_by_polarisation": {"across c": 2.28, "along c": 2.27}, "birefringence_at_long_wavelengths": 0.013, "birefringence_at_589_nm": 0.011, "abbe_number": 18, "onset_of_direct_absorption_at_1_per_μm_eV": 3.44, "onset_above_band_gap_eV": 0.09, "onset_of_direct_absorption_at_10_per_μm_eV": 4.41, "direct_absorption_at_589_nm_per_μm": 0, "efficiency_of_an_ideal_solar_cell_0.5_μm_thick_by_direct_absorption_percent": 1.6}, "structure": {"cell": {"a": 5.712, "c": 10.401}, "sites": [["Na", "2a", 0, 0, 0], ["Zn", "4d", 0, 0.5, 0.25], ["Ga", "2b", 0, 0, 0.5], ["S", "8i", 0.2237, 0.2237, 0.3668]], "relaxed_in": "r²SCAN", "starting_structure": "a calculated one from the Alexandria database"}, "ground_state": {"method": "r²SCAN", "program": "dft", "energy_above_hull_meV_per_atom": 48, "magnetic_order": "none"}, "notes_on_the_results": {"notes": ["Every transition is moved up by 0.65 eV, which makes the least direct gap 3.34 eV, as in HSE06. That is also its band gap.", "The transition across r²SCAN's least direct gap, at Γ, is allowed: its Kane energy 2|p|²/m is 3.19 eV, as a mean over polarisations (0.00 across c and 9.6 along c). Another strong transition lies only 0.11 eV higher, and isn't counted.", "Some polarisation reaches 1 per μm at 3.36 eV, and at 3.47 eV all of them do, a spread of 0.11 eV. By axis, it is first reached at 3.47 eV across c and 3.36 eV along c.", "Up to 10 eV, the mean ε₂, smoothed by 0.1 eV, has peaks of 7.2 at 5.7 eV, 8.2 at 6.8 eV and 7.4 at 8.5 eV."]}, "run_times": {"this_property": ["HSE06 single point with band energies (8 atoms, 75 k-points, bands at 3 k-points): 14 s on 16 vCPUs (AMD EPYC).", "r²SCAN single point with independent-particle optics (8 atoms, 5×5×5 k-mesh, 68 bands, k·p interpolation between the k-points): 35 s on 4 vCPUs (Intel Xeon).", "r²SCAN single point with independent-particle optics (8 atoms, 5×5×5 k-mesh, 1 k-point for the optics, 16 empty bands): 16 s on 4 vCPUs (Intel Xeon).", "Together these used 7.1 vCPU-minutes."]}}